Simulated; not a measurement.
{"formula": "La4RuGe3", "space_group": "Pmm2", "property": "Bader charges", "method": {"name": "r²SCAN, with Bader's analysis of the density", "program": "our DFT code", "known_error": "In our tests on over 100 crystals, our DFT code's and VASP's mean charges of an element differed by 0.01 e in the median, and by about 0.3 e at most, in perchlorates, where our DFT code's match a calculation with all the electrons."}, "notes": ["Sites are numbered by element in the order of the structure's list, and are given only where an element's atoms differ by 0.05 e or more.", "A Bader charge is not an oxidation state: in a salt it's usually smaller, and in an alloy it also counts how the atoms share the space.", "Our own script averages the atoms' charges, and gives any maximum of the density on a bond between two like atoms of a non-metal or metalloid to those atoms.", "Electrons between the atoms, as in an electride, count as an atom's unless the density has a maximum there.", "The remaining notes are on the crystal's structure and ground state.", "r²SCAN can give a metal moments that are too large, or that the real one lacks, and can choose the wrong order."], "caution": "The crystal's structure or ground state is in some doubt; see the notes after the results.", "structure": {"cell": {"a": 4.23, "b": 4.562, "c": 10.834}, "sites": [["La", "1a", 0, 0, 0], ["La", "1b", 0, 0.5, 0.4546], ["La", "1c", 0.5, 0, 0.687], ["La", "1d", 0.5, 0.5, 0.1877], ["Ru", "1a", 0, 0, 0.2209], ["Ge", "1b", 0, 0.5, 0.7524], ["Ge", "1c", 0.5, 0, 0.3839], ["Ge", "1d", 0.5, 0.5, 0.9019]], "relaxed_in": "r²SCAN", "starting_structure": "a calculated one from the Alexandria database"}, "values": {"mean_charges_e": {"La": 1.22, "Ru": -1.14, "Ge": -1.24}, "charges_of_unlike_sites_e": {"La1": 1.07, "La2": 1.27, "La3": 1.3, "La4": 1.23, "Ge1": -1.18, "Ge2": -1.4, "Ge3": -1.14}, "mean_basin_volumes_Å3": {"La": 24.8, "Ru": 24.7, "Ge": 28.4}}, "ground_state": {"method": "r²SCAN", "program": "our DFT code", "energy_above_hull_meV_per_atom": 109, "magnetic_order": "antiferromagnetic", "kind_of_order_is_decided_in_this_method": false}, "notes_on_the_results": {"notes": ["The remaining notes are on the crystal's structure and ground state.", "The crystal's relaxation moved far from the starting structure.", "The magnetic order is undecided, since the lowest states are too close to rank with confidence."]}, "run_times": {"this_property": ["Our DFT code, r²SCAN single point with Bader charges (16 atoms, 216 k-points, spin-polarised): 1.7 min on 16 vCPUs (AMD EPYC)."]}}